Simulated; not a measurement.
{"formula": "HfZr2Ni4Bi2Sb2", "space_group": "I-42m", "property": "elastic stiffness", "method": {"name": "r²SCAN, from the stresses under strains of about 1% with the atoms relaxed, at 0 K", "program": "dft", "known_error": "In our tests of r²SCAN on semiconductors and insulators without moments, the bulk modulus was typically 6% from the measured one (167 crystals), and the shear modulus 4%, mostly too high (57)."}, "notes": ["The constants are the independent ones, in Voigt's notation, with x along a and y in the plane of a and b.", "The first three moduli are a polycrystal's, as Hill's means of Reuss's and Voigt's bounds, and they give the sound speeds and the Debye temperature. The hydrostatic bulk modulus is a single crystal's, in the limit of zero pressure. The minimum conductivity is Cahill's estimate of what vibrations alone would carry in the same solid fully disordered, at high temperature, and isn't the crystal's.", "An elastically stable crystal can still have unstable vibrations.", "The values leave out spin–orbit coupling.", "The remaining notes are on the crystal's structure and ground state.", "Without spin–orbit coupling, the gap in r²SCAN of a compound of Pb, Bi or Po can be far wider than the real one, as it is in PbTe and Bi₂Te₃."], "structure": {"cell": {"a": 6.109, "c": 12.193}, "sites": [["Hf", "2a", 0, 0, 0], ["Zr", "4d", 0, 0.5, 0.25], ["Ni", "8i", 0.2371, 0.2371, 0.1327], ["Bi", "4c", 0, 0.5, 0], ["Sb", "4e", 0, 0, 0.2616]], "relaxed_in": "r²SCAN", "starting_structure": "a calculated one from the Open Quantum Materials Database"}, "values": {"bulk_modulus_GPa": 111, "shear_modulus_GPa": 63.7, "young_modulus_GPa": 160, "poisson_ratio": 0.26, "elastically_stable": true, "elastic_constants_GPa": {"C11": 209, "C12": 65.8, "C13": 63.3, "C33": 200, "C44": 56.7, "C66": 64.9}, "density_g_per_cm3": 9.18, "hydrostatic_bulk_modulus_GPa": 111, "bulk_modulus_bounds_GPa": [111, 111], "shear_modulus_bounds_GPa": [63.3, 64.0], "universal_anisotropy_index": 0.05, "bulk_over_shear_modulus": 1.75, "young_moduli_along_x_y_z_GPa": [178, 178, 171], "linear_compressibilities_along_x_y_z_per_TPa": [2.92, 2.92, 3.15], "longitudinal_sound_speed_km_per_s": 4.62, "transverse_sound_speed_km_per_s": 2.63, "mean_sound_speed_km_per_s": 2.93, "debye_temperature_K": 318, "minimum_lattice_thermal_conductivity_W_per_m_K": 0.73}, "ground_state": {"method": "r²SCAN", "program": "dft", "energy_above_hull_meV_per_atom": 0, "magnetic_order": "none"}, "run_times": {"this_property": ["r²SCAN relaxation in a fixed cell for the elastic constants, 5 runs (11 atoms, 245 k-points): from 23 s (2 steps) to 52 s (5 steps) on 16 vCPUs (AMD EPYC), summing to 3.2 min."]}}